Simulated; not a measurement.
{"formula": "Eu5Pt2", "space_group": "C2/c", "property": "Bader charges", "method": {"name": "r²SCAN, with Bader's analysis of the density", "program": "our DFT code", "known_error": "In our tests on over 100 crystals, our DFT code's and VASP's mean charges of an element differed by 0.01 e in the median, and by about 0.3 e at most, in perchlorates, where our DFT code's match a calculation with all the electrons."}, "notes": ["Sites are numbered by element in the order of the structure's list, and are given only where an element's atoms differ by 0.05 e or more.", "A Bader charge is not an oxidation state: in a salt it's usually smaller, and in an alloy it also counts how the atoms share the space.", "Our own script averages the atoms' charges, and gives any maximum of the density on a bond between two like atoms of a non-metal or metalloid to those atoms.", "Electrons between the atoms, as in an electride, count as an atom's unless the density has a maximum there.", "The values leave out spin–orbit coupling.", "The remaining notes are on the crystal's structure and ground state.", "r²SCAN puts Eu's filled 4f levels too high, which narrows the gap of a compound of divalent Eu or closes it, and its volume can be 5% too small.", "r²SCAN can choose the wrong magnetic order in a metal."], "values": {"mean_charges_e": {"Eu": 0.89, "Pt": -2.22}, "charges_of_unlike_sites_e": {"Eu1": 1.04, "Eu2": 0.89, "Eu3": 0.8}, "mean_basin_volumes_Å3": {"Eu": 27.5, "Pt": 39.4}}, "structure": {"cell": {"a": 16.604, "b": 6.787, "c": 7.738, "beta": 97.31}, "sites": [["Eu", "4e", 0, 0.076, 0.25], ["Eu", "8f", 0.0906, 0.3906, 0.9201], ["Eu", "8f", 0.2182, 0.0754, 0.3198], ["Pt", "8f", 0.1092, 0.2084, 0.5803]], "relaxed_in": "r²SCAN", "starting_structure": "a calculated one from the Materials Project"}, "ground_state": {"method": "r²SCAN", "program": "our DFT code", "energy_above_hull_meV_per_atom": 0, "magnetic_order": "ferromagnetic"}, "run_times": {"this_property": ["Our DFT code, r²SCAN single point with Bader charges (14 atoms, 240 k-points, spin-polarised): 2.7 min on 16 vCPUs (AMD EPYC)."]}}